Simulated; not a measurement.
{"formula": "Ni5Pt6Sn", "space_group": "Immm", "property": "Bader charges", "method": {"name": "r²SCAN, with Bader's analysis of the density", "program": "our DFT code", "known_error": "In our tests on over 100 crystals, our DFT code's and VASP's mean charges of an element differed by 0.01 e in the median, and by about 0.3 e at most, in perchlorates, where our DFT code's match a calculation with all the electrons."}, "notes": ["Sites are numbered by element in the order of the structure's list, and are given only where an element's atoms differ by 0.05 e or more.", "A Bader charge is not an oxidation state: in a salt it's usually smaller, and in an alloy it also counts how the atoms share the space.", "Our own script averages the atoms' charges, and gives any maximum of the density on a bond between two like atoms of a non-metal or metalloid to those atoms.", "Electrons between the atoms, as in an electride, count as an atom's unless the density has a maximum there.", "The values leave out spin–orbit coupling.", "The remaining notes are on the crystal's structure and ground state.", "r²SCAN can give a metal moments that are too large, or that the real one lacks, and can choose the wrong order."], "values": {"mean_charges_e": {"Ni": 0.4, "Pt": -0.52, "Sn": 1.09}, "charges_of_unlike_sites_e": {"Ni1": 0.46, "Ni2": 0.35, "Ni3": 0.43, "Pt1": -0.57, "Pt2": -0.5}, "mean_basin_volumes_Å3": {"Ni": 10.1, "Pt": 17.0, "Sn": 13.4}}, "structure": {"cell": {"a": 3.921, "b": 7.227, "c": 11.705}, "sites": [["Ni", "2a", 0, 0, 0], ["Ni", "4i", 0, 0, 0.3322], ["Ni", "4j", 0.5, 0, 0.1709], ["Pt", "4h", 0, 0.2683, 0.5], ["Pt", "8l", 0, 0.242, 0.1696], ["Sn", "2d", 0.5, 0, 0.5]], "relaxed_in": "r²SCAN", "starting_structure": "a calculated one from the Alexandria database"}, "ground_state": {"method": "r²SCAN", "program": "our DFT code", "energy_above_hull_meV_per_atom": 27, "magnetic_order": "ferromagnetic"}, "run_times": {"this_property": ["Our DFT code, r²SCAN single point with Bader charges (12 atoms, 640 k-points, spin-polarised): 88 s on 16 vCPUs (AMD EPYC)."]}}